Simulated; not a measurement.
{"formula": "KReCl6", "space_group": "F-43m", "property": "relaxed structure and formation energy", "method": {"name": "r²SCAN+rVV10", "program": "dft"}, "notes": ["A learned potential took the relaxation's first steps, and DFT finished it. No distortion of lower symmetry was looked for, except any that an order of spins or orbitals brings, so the crystal may be unstable against one.", "The values with spin–orbit coupling rest on a further run, with no atom moved and the spins started along c. All the others leave it out.", "The hull is built from a list of measured and predicted phases of these elements, in the same method. Most of those were relaxed by a learned potential and then loosely by DFT, which in a few left the potential's cell as it was.", "In our tests the cohesive energies of 22 transition metals missed by 0.4 eV per atom on average, and a compound carries its elements' errors in proportion.", "The states at the Fermi level are averaged over about 0.1 eV.", "The formation energy is relative to bcc K, hcp Re and Cl₂ molecules.", "Without a U, r²SCAN+rVV10 can turn an insulating oxide or halide with moments into a metal.", "The magnetic orders were compared without spin–orbit coupling, which is strong on Re, and can change which is lowest.", "r²SCAN+rVV10 can give a metal moments that are too large, or that the real one lacks, and can choose the wrong order."], "caution": "Some of these results are doubtful; see the notes after them.", "values": {"formation_energy_eV_per_atom": -1.245, "energy_above_hull_meV_per_atom": 27, "cohesive_energy_eV_per_atom": 3.34, "band_gap_eV": 0.0, "states_at_fermi_level_per_eV_per_atom": 0.6, "unenhanced_sommerfeld_coefficient_mJ_per_K2_per_mol_of_atoms": 1.41, "density_g_per_cm3": 3.3, "volume_Å3_per_atom": 27.59, "magnetic_order": "ferromagnetic", "kind_of_order_is_decided_in_this_method": true, "net_moment_μB_per_formula_unit": 2.0, "formation_energy_with_spin_orbit_eV_per_atom": -1.243, "band_gap_with_spin_orbit_eV": 0.0, "states_at_fermi_level_with_spin_orbit_per_eV_per_atom": 0.54, "dimensions_of_bonding": 3, "is_polar": false, "nearest_neighbours_Å": {"Re–Cl": 2.32, "K–Cl": 3.39}, "neighbours": {"K": "12 Cl at 3.39 Å [KCl₁₂ cuboctahedron]", "Re": "6 Cl at 2.32 Å [ReCl₆ octahedron]", "Cl": "1 Re at 2.32 Å and 2 K at 3.39 Å"}, "lowest_mixture_of_other_formulas": [{"formula": "K2ReCl6", "space_group": "Fm-3m", "share_of_atoms": 0.562, "formation_energy_eV_per_atom": -1.634, "structure_is_from": "the Materials Project"}, {"formula": "ReCl6", "space_group": "R-3", "share_of_atoms": 0.438, "formation_energy_eV_per_atom": -0.808, "structure_is_from": "the Materials Project"}], "energy_above_that_mixture_meV_per_atom": 27}, "structure": {"cell": {"a": 9.593}, "sites": [["K", "4a", 0, 0, 0], ["Re", "4c", 0.25, 0.25, 0.25], ["Cl", "24g", 0.0087, 0.25, 0.25]], "relaxed_in": "r²SCAN+rVV10", "before_relaxation": {"source": "a calculated one, made by putting other elements into a structure from the Materials Project or the Crystallography Open Database and relaxing it with the learned potential PET-OMat", "space_group": "F-43m", "cell": {"a": 10.007}, "sites": [["K", "4a", 0, 0, 0], ["Re", "4c", 0.25, 0.25, 0.25], ["Cl", "24g", 0.017, 0.25, 0.25]]}}, "notes_on_the_results": {"notes": ["Another structure of this formula, one from OQMD in space group C2/c, lies 27 meV per atom below the crystal. That structure has a formation energy of −1.272 eV per atom and 24.6 Å³ per atom, and is listed with 16 atoms in its primitive cell. On its own mesh of k-points, that structure's gap is zero in r²SCAN+rVV10 (a full calculation may find another magnetic order, and a gap that differs by about 1 eV).", "The Re ions lie on a symmetry axis and, by a rough count from the net moment, may have their d level partly filled. Uniform strains that split it led to no clearly lower state, but no run started from a Jahn–Teller distortion that alternates from ion to ion. So r²SCAN+rVV10 could have missed a gap that needs such a distortion, or an order of the orbitals or charges."], "on_the_method": {"known_error": "On compounds with a large volume per atom in our tests, it missed measured formation enthalpies by 0.06 eV per atom and volumes by 1.7% on average. Its competing phases and elements may have used any of our builds. Put on one zero, their energies agreed within 0.13 meV per atom in nine of ten, but about one magnetic run in fifty ended in another state."}}, "run_times": {"relaxation_and_ground_state": ["r²SCAN+rVV10 single point, 14 runs: from 6 s (8 atoms, 5×5×5 k-mesh, light settings) to 22 s (16 atoms, 54 k-points, spin-polarised, light settings) on 4 vCPUs (Intel Xeon), summing to 3.0 min.", "r²SCAN+rVV10 single point, 4 runs (spin-polarised): from 7 s (16 atoms, 64 k-points, light settings) to 57 s (32 atoms, 128 k-points) on 16 vCPUs, summing to 2.1 min.", "r²SCAN+rVV10 relaxation, 5 runs (spin-polarised): from 6 s (8 atoms, 6×6×6 k-mesh, 5 steps) to 71 s (32 atoms, 64 k-points, 5 steps) on 16 vCPUs, summing to 2.0 min.", "r²SCAN+rVV10 relaxation, unconverged (8 atoms, 192 k-points, spin-polarised, 40 steps): 60 s on 16 vCPUs (Intel Xeon).", "r²SCAN+rVV10 single point with band energies, 2 runs (8 atoms, 8×8×8 k-mesh, spin-polarised): 10 s (bands at 45 k-points) and 13 s (bands at 6 k-points) on 16 vCPUs.", "r²SCAN+rVV10 single point with density of states (8 atoms, 5×5×5 k-mesh, 10×10×10 k-mesh for the density of states, spin-polarised): 11 s on 16 vCPUs (Intel Xeon).", "r²SCAN+rVV10+SOC single point with density of states (8 atoms, 5×5×5 k-mesh, 10×10×10 k-mesh for the density of states): 38 s on 16 vCPUs (Intel Xeon).", "Together these used 1.9 vCPU-hours."]}}